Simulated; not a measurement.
{"formula": "Ba4CuGa4", "space_group": "P4_2/nmc", "property": "plasma frequency and Fermi velocity", "method": {"name": "r²SCAN", "program": "The DFT code and BoltzTraP2 26.3.1", "known_error": "In our tests on 28 metals, its plasma frequencies missed the measured ones by 13% in the median and were mostly too high, most of all in the magnets Fe and FeSn, at 1.7 and 2.6 times the measured."}, "notes": ["BoltzTraP2 interpolated the bands from 270 irreducible k-points. The sums over the Fermi surface are at 300 K, without spin–orbit coupling. The plasma frequency is Drude's, unscreened. All electrons are taken to have one mean free path λ, which isn't calculated. Correlations that make electrons heavier are left out.", "These are the figures of the magnetic order that is given, and can change much with that order."], "caution": "Some of these results are doubtful; see the notes after them.", "structure": {"origin_choice": 2, "cell": {"a": 9.515, "c": 6.37}, "sites": [["Ba", "8g", 0.25, 0.0465, 0.0859], ["Cu", "2a", 0.75, 0.25, 0.75], ["Ga", "8g", 0.25, 0.6019, 0.6051]], "relaxed_in": "r²SCAN", "starting_structure": "a calculated one from the Alexandria database"}, "values": {"plasma_frequency_eV": 1.24, "rms_fermi_velocity_1e5_m_per_s": 2.83, "resistivity_times_mean_free_path_1e-16_ohm_m2": 99.0, "lowest_plasma_frequency_eV": 1.15, "highest_plasma_frequency_eV": 1.41, "resistivity_times_mean_free_path_along_best_axis_1e-16_ohm_m2": 82.7, "resistivity_times_mean_free_path_along_worst_axis_1e-16_ohm_m2": 110, "spin_polarisation_of_current_percent": 44}, "ground_state": {"method": "r²SCAN", "program": "dft", "energy_above_hull_meV_per_atom": 59, "magnetic_order": "ferromagnetic", "kind_of_order_is_decided_in_this_method": false}, "notes_on_the_results": {"notes": ["The plasma frequency is 1.15 eV in the ab plane and 1.41 along c, with a root mean square of 1.24.", "The resistivity times λ is 110 × 10⁻¹⁶ Ω m² in the ab plane and 82.7 along c, with a harmonic mean of 99.0.", "The mean plasma frequency is 1.06 eV for the majority spin and 0.66 eV for the minority spin, which add in squares. In these sums the two spins have 0.19 and 0.05 states per eV and atom, with root-mean-square velocities of 2.72 and 3.18 × 10⁵ m/s. With one relaxation time, the current's spin polarisation is 44%, in favour of the majority spin.", "In this method it has few carriers, whose number rests on a slight overlap of the bands, so these figures are only rough.", "The remaining notes are on the crystal's structure and ground state.", "The magnetic order is undecided, since a rougher run with opposed spins, which are slight within the atomic spheres, ended near or below parallel spins and wasn't followed up. DFT often gives a metal weak moments that the real one lacks, so this one's may not be real."]}, "run_times": {"this_property": ["r²SCAN single point with band energies, 7 runs (18 atoms, 160 k-points, spin-polarised): from 21 s (bands at 24 k-points) to 2.9 min (bands at 320 k-points) on 16 vCPUs, summing to 14 min.", "BoltzTraP2, band interpolation and Boltzmann transport, 4 runs (18 atoms, 13 bands): from 2 s (24 irreducible k-points) to 5 s (110 irreducible k-points) on 4 vCPUs (Intel Xeon), summing to 14 s.", "Together these used 3.7 vCPU-hours."]}}